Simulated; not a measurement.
{"series": "Core levels after adsorption of GaEt3 on hydroxylated SiO₂", "what_changes": "its form and face", "about": "These values are gathered from the members' own records, and the series may have further members that aren't given here. A pair of members is compared in the methods that have both. The methods disagree on it if two put it in opposite orders, each by more than any stated margin, and it's otherwise too close to tell if one is within that margin. Signs are counted likewise. A percentage is null where the mean size is within the margin. Agreement between methods doesn't show that they're right.", "quantities": [{"quantity": "Ga 2p3/2 binding energy from the clean face's vacuum level, in eV", "methods_and_checks": ["Plane-wave PAW DFT in VASP 6.6.1, as the difference of total energies with and without a core hole, corrected on a surface for the hole's periodic images. Each functional takes the same structure, which r²SCAN+rVV10 in our DFT code relaxed, mostly from a learned potential's proposal. Each element's binding energies are tied to one measured line, so the functionals' agreement on their size shows little, and it's their changes between members that test them. The runs have a frozen core, and on our test molecules r²SCAN's 2p shifts of Al, Si, P and S were on average 6 to 7% larger than all-electron PySCF's, by up to 0.6 eV, and some metals' were off by as large a share or more. A small shift whose initial- and final-state parts nearly cancel can be off by a larger one. A member with unlike atoms of an element gives the sort that its note names. Unless the quantity names an element, that atom can be of another element from one member to the next, as the one that binds comes first. Outside metals each face has its own zero, its vacuum level, so a change of binding energy between faces includes that of their potentials, and spectra wouldn't show it as it stands. Members can differ in their site and coverage, and their own records have the known errors."], "members": [{"member": "α-cristobalite SiO₂(101) with 4.9 single silanols per nm²", "note": "2p3/2 of Ga in GaEt3, bonded to 3 C, and to O of the surface; its sort is unchecked against measurements", "r²SCAN": 1121.63, "HSE06": 1121.63, "PBEsol": 1121.5}, {"member": "amorphous SiO₂ with 4.1 OH per nm²", "note": "2p3/2 of Ga in GaEt3 (which has no bond to the surface), bonded to 3 C; its sort is unchecked against measurements", "r²SCAN": 1121.33, "HSE06": 1121.32, "PBEsol": 1121.18}], "agreement": {"margin": 0.1, "all methods": {"on_each_member's_sign": {"agree": 2, "disagree": 0}, "on_each_pair's_order": {"agree": 1, "disagree": 0}}, "HSE06 against r²SCAN": {"on_each_member's_sign": {"agree": 2, "disagree": 0}, "on_each_pair's_order": {"agree": 1, "disagree": 0}, "mean_difference": -0.005, "mean_absolute_difference_as_percent_of_the_mean_size": 0.0, "mean_absolute_difference_in_changes_between_members_as_percent_of_their_mean_size": 3.3}, "PBEsol against r²SCAN": {"on_each_member's_sign": {"agree": 2, "disagree": 0}, "on_each_pair's_order": {"agree": 1, "disagree": 0}, "mean_difference": -0.14, "mean_absolute_difference_as_percent_of_the_mean_size": 0.0, "mean_absolute_difference_in_changes_between_members_as_percent_of_their_mean_size": 6.7}}}, {"quantity": "shift from free GaEt3's Ga bonded to 3 C, in eV", "methods_and_checks": ["Plane-wave PAW DFT in VASP 6.6.1, as the difference of total energies with and without a core hole, corrected on a surface for the hole's periodic images. Each functional takes the same structure, which r²SCAN+rVV10 in our DFT code relaxed, mostly from a learned potential's proposal. Each element's binding energies are tied to one measured line, so the functionals' agreement on their size shows little, and it's their changes between members that test them. The runs have a frozen core, and on our test molecules r²SCAN's 2p shifts of Al, Si, P and S were on average 6 to 7% larger than all-electron PySCF's, by up to 0.6 eV, and some metals' were off by as large a share or more. A small shift whose initial- and final-state parts nearly cancel can be off by a larger one. A member with unlike atoms of an element gives the sort that its note names. Unless the quantity names an element, that atom can be of another element from one member to the next, as the one that binds comes first. Outside metals each face has its own zero, its vacuum level, so a change of binding energy between faces includes that of their potentials, and spectra wouldn't show it as it stands. Members can differ in their site and coverage, and their own records have the known errors."], "members": [{"member": "α-cristobalite SiO₂(101) with 4.9 single silanols per nm²", "note": "2p3/2 of Ga in GaEt3, bonded to 3 C, and to O of the surface; counted from free GaEt3's Ga bonded to 3 C; its sort is unchecked against measurements", "r²SCAN": -1.14, "HSE06": -1.14, "PBEsol": -1.16}, {"member": "amorphous SiO₂ with 4.1 OH per nm²", "note": "2p3/2 of Ga in GaEt3 (which has no bond to the surface), bonded to 3 C; counted from free GaEt3's Ga bonded to 3 C; its sort is unchecked against measurements", "r²SCAN": -1.44, "HSE06": -1.45, "PBEsol": -1.48}], "agreement": {"margin": 0.1, "all methods": {"on_each_member's_sign": {"agree": 2, "disagree": 0}, "on_each_pair's_order": {"agree": 1, "disagree": 0}}, "HSE06 against r²SCAN": {"on_each_member's_sign": {"agree": 2, "disagree": 0}, "on_each_pair's_order": {"agree": 1, "disagree": 0}, "mean_difference": -0.005, "mean_absolute_difference_as_percent_of_the_mean_size": 0.4, "mean_absolute_difference_in_changes_between_members_as_percent_of_their_mean_size": 3.3}, "PBEsol against r²SCAN": {"on_each_member's_sign": {"agree": 2, "disagree": 0}, "on_each_pair's_order": {"agree": 1, "disagree": 0}, "mean_difference": -0.03, "mean_absolute_difference_as_percent_of_the_mean_size": 2.3, "mean_absolute_difference_in_changes_between_members_as_percent_of_their_mean_size": 6.7}}}, {"quantity": "C 1s binding energy from the clean face's vacuum level, in eV", "methods_and_checks": ["Plane-wave PAW DFT in VASP 6.6.1, as the difference of total energies with and without a core hole, corrected on a surface for the hole's periodic images. Each functional takes the same structure, which r²SCAN+rVV10 in our DFT code relaxed, mostly from a learned potential's proposal. Each element's binding energies are tied to one measured line, so the functionals' agreement on their size shows little, and it's their changes between members that test them. The runs have a frozen core, and on our test molecules r²SCAN's 2p shifts of Al, Si, P and S were on average 6 to 7% larger than all-electron PySCF's, by up to 0.6 eV, and some metals' were off by as large a share or more. A small shift whose initial- and final-state parts nearly cancel can be off by a larger one. A member with unlike atoms of an element gives the sort that its note names. Unless the quantity names an element, that atom can be of another element from one member to the next, as the one that binds comes first. Outside metals each face has its own zero, its vacuum level, so a change of binding energy between faces includes that of their potentials, and spectra wouldn't show it as it stands. Members can differ in their site and coverage, and their own records have the known errors."], "members": [{"member": "α-cristobalite SiO₂(101) with 4.9 single silanols per nm²", "note": "1s of C in GaEt3, bonded to 2 H, C and Ga; its sort is unchecked against measurements", "r²SCAN": 288.83, "HSE06": 288.86, "PBEsol": 288.93}, {"member": "amorphous SiO₂ with 4.1 OH per nm²", "note": "1s of C in GaEt3 (which has no bond to the surface), bonded to 2 H, C and Ga; its sort is unchecked against measurements", "r²SCAN": 288.19, "HSE06": 288.21, "PBEsol": 288.28}], "agreement": {"margin": 0.1, "all methods": {"on_each_member's_sign": {"agree": 2, "disagree": 0}, "on_each_pair's_order": {"agree": 1, "disagree": 0}}, "HSE06 against r²SCAN": {"on_each_member's_sign": {"agree": 2, "disagree": 0}, "on_each_pair's_order": {"agree": 1, "disagree": 0}, "mean_difference": 0.025, "mean_absolute_difference_as_percent_of_the_mean_size": 0.0, "mean_absolute_difference_in_changes_between_members_as_percent_of_their_mean_size": 1.6}, "PBEsol against r²SCAN": {"on_each_member's_sign": {"agree": 2, "disagree": 0}, "on_each_pair's_order": {"agree": 1, "disagree": 0}, "mean_difference": 0.095, "mean_absolute_difference_as_percent_of_the_mean_size": 0.0, "mean_absolute_difference_in_changes_between_members_as_percent_of_their_mean_size": 1.6}}}, {"quantity": "shift from free GaEt3's C bonded to 2 H, C and Ga, in eV", "methods_and_checks": ["Plane-wave PAW DFT in VASP 6.6.1, as the difference of total energies with and without a core hole, corrected on a surface for the hole's periodic images. Each functional takes the same structure, which r²SCAN+rVV10 in our DFT code relaxed, mostly from a learned potential's proposal. Each element's binding energies are tied to one measured line, so the functionals' agreement on their size shows little, and it's their changes between members that test them. The runs have a frozen core, and on our test molecules r²SCAN's 2p shifts of Al, Si, P and S were on average 6 to 7% larger than all-electron PySCF's, by up to 0.6 eV, and some metals' were off by as large a share or more. A small shift whose initial- and final-state parts nearly cancel can be off by a larger one. A member with unlike atoms of an element gives the sort that its note names. Unless the quantity names an element, that atom can be of another element from one member to the next, as the one that binds comes first. Outside metals each face has its own zero, its vacuum level, so a change of binding energy between faces includes that of their potentials, and spectra wouldn't show it as it stands. Members can differ in their site and coverage, and their own records have the known errors."], "members": [{"member": "α-cristobalite SiO₂(101) with 4.9 single silanols per nm²", "note": "1s of C in GaEt3, bonded to 2 H, C and Ga; counted from free GaEt3's C bonded to 2 H, C and Ga; its sort is unchecked against measurements", "r²SCAN": -0.66, "HSE06": -0.66, "PBEsol": -0.68}, {"member": "amorphous SiO₂ with 4.1 OH per nm²", "note": "1s of C in GaEt3 (which has no bond to the surface), bonded to 2 H, C and Ga; counted from free GaEt3's C bonded to 2 H, C and Ga; its sort is unchecked against measurements", "r²SCAN": -1.29, "HSE06": -1.31, "PBEsol": -1.33}], "agreement": {"margin": 0.1, "all methods": {"on_each_member's_sign": {"agree": 2, "disagree": 0}, "on_each_pair's_order": {"agree": 1, "disagree": 0}}, "HSE06 against r²SCAN": {"on_each_member's_sign": {"agree": 2, "disagree": 0}, "on_each_pair's_order": {"agree": 1, "disagree": 0}, "mean_difference": -0.01, "mean_absolute_difference_as_percent_of_the_mean_size": 1.0, "mean_absolute_difference_in_changes_between_members_as_percent_of_their_mean_size": 3.2}, "PBEsol against r²SCAN": {"on_each_member's_sign": {"agree": 2, "disagree": 0}, "on_each_pair's_order": {"agree": 1, "disagree": 0}, "mean_difference": -0.03, "mean_absolute_difference_as_percent_of_the_mean_size": 3.1, "mean_absolute_difference_in_changes_between_members_as_percent_of_their_mean_size": 3.2}}}, {"quantity": "shift from free GaEt3's C bonded to 3 H and C, in eV", "methods_and_checks": ["Plane-wave PAW DFT in VASP 6.6.1, as the difference of total energies with and without a core hole, corrected on a surface for the hole's periodic images. Each functional takes the same structure, which r²SCAN+rVV10 in our DFT code relaxed, mostly from a learned potential's proposal. Each element's binding energies are tied to one measured line, so the functionals' agreement on their size shows little, and it's their changes between members that test them. The runs have a frozen core, and on our test molecules r²SCAN's 2p shifts of Al, Si, P and S were on average 6 to 7% larger than all-electron PySCF's, by up to 0.6 eV, and some metals' were off by as large a share or more. A small shift whose initial- and final-state parts nearly cancel can be off by a larger one. A member with unlike atoms of an element gives the sort that its note names. Unless the quantity names an element, that atom can be of another element from one member to the next, as the one that binds comes first. Outside metals each face has its own zero, its vacuum level, so a change of binding energy between faces includes that of their potentials, and spectra wouldn't show it as it stands. Members can differ in their site and coverage, and their own records have the known errors."], "members": [{"member": "α-cristobalite SiO₂(101) with 4.9 single silanols per nm²", "note": "1s of C in GaEt3, bonded to 3 H and C; the mean of 2 at -0.94 and 1 at -0.32 in r²SCAN; counted from free GaEt3's C bonded to 3 H and C; its sort is unchecked against measurements", "r²SCAN": -0.74, "HSE06": -0.74, "PBEsol": -0.77}, {"member": "amorphous SiO₂ with 4.1 OH per nm²", "note": "1s of C in GaEt3 (which has no bond to the surface), bonded to 3 H and C; the mean of 2 at -1.04 and 1 at -0.44 in r²SCAN; counted from free GaEt3's C bonded to 3 H and C; its sort is unchecked against measurements", "r²SCAN": -0.84, "HSE06": -0.84, "PBEsol": -0.88}], "agreement": {"margin": 0.1, "all methods": {"on_each_member's_sign": {"agree": 2, "disagree": 0}, "on_each_pair's_order": {"agree": 0, "disagree": 0, "too_close_to_tell": 1}}, "HSE06 against r²SCAN": {"on_each_member's_sign": {"agree": 2, "disagree": 0}, "on_each_pair's_order": {"agree": 0, "disagree": 0, "too_close_to_tell": 1}, "mean_difference": 0.0, "mean_absolute_difference_as_percent_of_the_mean_size": 0.0, "mean_absolute_difference_in_changes_between_members_as_percent_of_their_mean_size": null}, "PBEsol against r²SCAN": {"on_each_member's_sign": {"agree": 2, "disagree": 0}, "on_each_pair's_order": {"agree": 0, "disagree": 0, "too_close_to_tell": 1}, "mean_difference": -0.035, "mean_absolute_difference_as_percent_of_the_mean_size": 4.4, "mean_absolute_difference_in_changes_between_members_as_percent_of_their_mean_size": null}}}]}